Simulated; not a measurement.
{"formula": "AgAsS2O8", "space_group": "R-3", "property": "electric field gradients and quadrupole couplings", "method": {"name": "r²SCAN", "program": "dft", "known_error": "In our tests on 74 crystals, 83 quadrupole couplings of various elements lay typically 10% from the measured ones, and within 25% four times in five, though small ones can be far off."}, "notes": ["The gradients are for atoms at rest. Vzz is the tensor's principal value of largest size. A coupling is the size of eQVzz/h, for the isotope's tabulated quadrupole moment Q (Stone, IAEA, INDC(NDS)-0833, 2021). A site's number counts its element's sites in the structure's order.", "The remaining notes are on the crystal's structure and ground state.", "r²SCAN puts Cu's and Ag's filled d levels too high, so such a compound's gap is typically 0.8 to 1.5 eV too narrow, and can close."], "structure": {"cell": {"a": 4.82, "c": 21.869}, "sites": [["Ag", "3a", 0, 0, 0], ["As", "3b", 0, 0, 0.5], ["S", "6c", 0, 0, 0.2491], ["O", "6c", 0, 0, 0.3154], ["O", "18f", 0.002, 0.2925, 0.2255]], "relaxed_in": "r²SCAN", "starting_structure": "a calculated one from the Alexandria database"}, "values": {"sites": {"Ag": {"Vzz_1e21_V_per_m2": 2.53, "asymmetry": 0.0}, "As": {"Vzz_1e21_V_per_m2": 0.46, "asymmetry": 0.0, "Vzz_axis": "along c", "isotope": "75As", "quadrupole_coupling_size_MHz": 3.44, "highest_NQR_line_MHz": 1.72}, "S": {"Vzz_1e21_V_per_m2": -3.0, "asymmetry": 0.0, "isotope": "33S", "quadrupole_coupling_size_MHz": 5.04, "highest_NQR_line_MHz": 2.52}, "O1": {"Vzz_1e21_V_per_m2": 12.2, "asymmetry": 0.0, "isotope": "17O", "quadrupole_coupling_size_MHz": 7.54, "highest_NQR_line_MHz": 2.26}, "O2": {"Vzz_1e21_V_per_m2": 14.4, "asymmetry": 0.39, "isotope": "17O", "quadrupole_coupling_size_MHz": 8.9, "highest_NQR_line_MHz": 2.6}}}, "ground_state": {"method": "r²SCAN", "program": "dft", "energy_above_hull_meV_per_atom": 73, "magnetic_order": "none"}, "notes_on_the_results": {"notes": ["By Löwdin's projections, As's p orbital along the axis of Vzz holds 0.55 electrons, and the two across it 0.55 each on average. These counts move charge from anions to cations, so they compare only between sites with like neighbours, and to about 0.03 electron. In our tests an imbalance of under 0.2 electron followed the gradient poorly."]}, "run_times": {"this_property": ["r²SCAN single point with electric field gradients (12 atoms, 256 k-points): 9 s on 4 vCPUs (AMD EPYC).", "r²SCAN single point (12 atoms, 256 k-points): 12 s on 4 vCPUs (AMD EPYC).", "Together these used 84 vCPU-seconds."]}}